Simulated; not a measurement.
{"formula": "KHfS3", "space_group": "C2/c", "property": "effective masses", "method": {"name": "r²SCAN+rVV10 without spin–orbit coupling or phonons, as the bare bands' conductivity masses, averaged over each edge's carriers at 300 K", "program": "The DFT code and BoltzTraP2 26.3.1", "known_error": "We have no test on bands as narrow as its holes', whose masses depend strongly on the functional, and whose real carriers often hop as small polarons, while in our tests the electrons' masses of 12 semiconductors were 8% off HSE06's."}, "notes": ["A carrier's mass is the harmonic mean over directions.", "The distance to the next band is the least at one k-point, among the states within 0.1 eV of the edge.", "Values are capped at 50 mₑ. A heavier mass is only rough, and the interpolation's noise can make it far too light.", "Coordinates of k are in the reciprocal axes of the conventional cell.", "The remaining notes are on the crystal's structure and ground state.", "The gap in r²SCAN+rVV10 is typically 20 to 30% too narrow, by our tests."], "caution": "Some of these results are doubtful; see the notes after them.", "values": {"electron_mass_mₑ": 1.2, "electron_masses_by_direction_mₑ": {"along c": 0.57, "normal to the bc plane": 2.8, "along b": 3.0}, "electron_density_of_states_mass_mₑ": 2.2, "effective_density_of_conduction_states_at_300_K_per_cm3": 8.4e+19, "conduction_bottom_at": "near k = (0.44, 0, −0.4)", "distance_to_the_next_conduction_band_eV": 0.1, "hole_mass_mₑ": 9.4, "hole_masses_by_direction_mₑ": {"along [10−1]": 4.3, "at 28° from the normal to the ab plane": 14, "along b": "over 50"}, "hole_density_of_states_mass_mₑ": 12, "effective_density_of_valence_states_at_300_K_per_cm3": 1.1e+21, "valence_top_at": "near k = (0.53, 0.01, 0.35)", "distance_to_the_next_valence_band_eV": 0.0}, "structure": {"cell": {"a": 11.9, "b": 13.625, "c": 6.376, "beta": 91.52}, "sites": [["K", "8f", 0.1643, 0.0919, 0.3717], ["Hf", "4e", 0, 0.4241, 0.25], ["Hf", "4e", 0, 0.697, 0.25], ["S", "8f", 0.076, 0.1312, 0.8411], ["S", "8f", 0.1215, 0.3106, 0.4358], ["S", "8f", 0.1235, 0.4297, 0.9286]], "relaxed_in": "r²SCAN+rVV10", "starting_structure": "a calculated one from the Alexandria database"}, "ground_state": {"method": "r²SCAN+rVV10", "program": "dft", "energy_above_hull_meV_per_atom": 33, "magnetic_order": "none"}, "notes_on_the_results": {"notes": ["Holes, whose edge lies at a point near k = (0.53, 0.01, 0.35): 4.35 mₑ along [10−1], 14.1 at 28° from the normal to the ab plane and 59 along b, with a harmonic mean of 9.45. Their density-of-states mass, with all bands and valleys, is 12.2 mₑ. At the edge's own wavevector, the next band lies 0.14 eV lower. Among the states within 0.1 eV of the edge, that vertical distance falls to zero.", "A check of the slopes at some points suggests that the interpolation makes the holes about 10% too heavy."]}, "run_times": {"this_property": ["r²SCAN+rVV10 single point with band energies, 6 runs (20 atoms, 24 k-points): from 17 s (bands at 39 k-points) to 69 s (bands at 320 k-points) on 16 vCPUs, summing to 3.7 min.", "r²SCAN+rVV10 single point with band energies (20 atoms, 24 k-points, bands at 2 k-points): 32 s on 4 vCPUs (Intel Xeon).", "BoltzTraP2, band interpolation and Boltzmann transport (20 atoms, 6 bands, 644 irreducible k-points): 14 s on 4 vCPUs (Intel Xeon).", "Together these used 63 vCPU-minutes."]}}